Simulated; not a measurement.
{"formula": "Rb6AlSb3", "space_group": "P2_1/m", "property": "Mössbauer parameters", "of": {"nucleus": "121Sb"}, "method": {"name": "r²SCAN+rVV10", "program": "dft", "known_error": "In our tests its isomer shifts missed 16 measured ones by 0.5 mm/s on average, and its quadrupole couplings missed 83 measured ones of various elements, three of them Sb's, by 10% in the median."}, "notes": ["The parameters are for atoms at rest. Velocities are for the γ ray of 37.13 keV. The coupling is eQVzz, for the ground level's tabulated quadrupole moment Q of −543 mb (Stone, IAEA, INDC(NDS)-0833, 2021). A site's number counts its element's sites in the structure's order.", "The isomer shift is against InSb, from the density at the nucleus by a straight line that is fitted to the measured shifts of 16 sites. In our tests that line put InSb itself at +0.47 mm/s, and not at zero. How well it ranks similar crystals hasn't been tested.", "Spin–orbit coupling is left out, which can move the gradients at and beside Sb. In our tests it moved some heavy elements' by next to nothing, and Bi's in Bi₂Se₃ by over half.", "Where the asymmetry is near 1, the signs and Vzz's axis say little.", "The remaining notes are on the crystal's structure and ground state.", "Without spin–orbit coupling, a narrow gap in r²SCAN+rVV10 of a compound of Sb, Te, Hg or Tl can be too wide as well as too narrow."], "caution": "Some of these results are doubtful; see the notes after them.", "structure": {"cell": {"a": 10.561, "b": 6.207, "c": 12.325, "beta": 100.74}, "sites": [["Rb", "2e", 0.0408, 0.25, 0.0765], ["Rb", "2e", 0.0518, 0.25, 0.4517], ["Rb", "2e", 0.3669, 0.25, 0.9799], ["Rb", "2e", 0.3802, 0.25, 0.328], ["Rb", "2e", 0.4049, 0.25, 0.6334], ["Rb", "2e", 0.7467, 0.25, 0.216], ["Al", "2e", 0.8232, 0.25, 0.7196], ["Sb", "2e", 0.0737, 0.25, 0.7711], ["Sb", "2e", 0.6796, 0.25, 0.8765], ["Sb", "2e", 0.7114, 0.25, 0.5117]], "relaxed_in": "r²SCAN+rVV10", "starting_structure": "a measured one from the Crystallography Open Database"}, "values": {"sites": {"Sb1": {"isomer_shift_mm_per_s": 0.94, "quadrupole_coupling_mm_per_s": 6.5, "Vzz_1e21_V_per_m2": -14.8, "asymmetry": 0.5, "Vzz_axis": "along c"}, "Sb2": {"isomer_shift_mm_per_s": 0.81, "quadrupole_coupling_mm_per_s": 4.69, "Vzz_1e21_V_per_m2": 10.7, "asymmetry": 0.98}, "Sb3": {"isomer_shift_mm_per_s": 1.07, "quadrupole_coupling_mm_per_s": 6.9, "Vzz_1e21_V_per_m2": -15.7, "asymmetry": 0.76, "Vzz_axis": "at 88° to its shortest bond (to Al)"}}, "mean_isomer_shift_mm_per_s": 0.94}, "ground_state": {"method": "r²SCAN+rVV10", "program": "dft", "energy_above_hull_meV_per_atom": 0, "magnetic_order": "none"}, "notes_on_the_results": {"notes": ["At Sb2 the asymmetry is so near 1 that the quadrupole coupling and Vzz have no sign.", "By Löwdin's projections, Sb1's valence shell holds 1.66 s and 4.47 p electrons, of which the p orbital along the axis of Vzz holds 1.66 electrons, and the two across it 1.40 each on average; Sb2's valence shell holds 1.68 s and 4.47 p electrons, of which the p orbital along the axis of Vzz holds 1.30 electrons, and the two across it 1.59 each on average; Sb3's valence shell holds 1.66 s and 4.52 p electrons, of which the p orbital along the axis of Vzz holds 1.68 electrons, and the two across it 1.42 each on average. These counts move charge from anions to cations, so they compare only between sites with like neighbours, and to about 0.03 electron. In our tests such counts followed large changes of a gradient, but not always those of about 10%. In a few test crystals an s electron was worth about −19 mm/s of shift, and a p electron +1."]}, "run_times": {"this_property": ["r²SCAN+rVV10 single point with electric field gradients (20 atoms, 48 k-points): 21 s on 16 vCPUs (AMD EPYC).", "r²SCAN+rVV10 single point (20 atoms, 48 k-points): 30 s on 16 vCPUs (AMD EPYC).", "Together these used 14 vCPU-minutes."]}}